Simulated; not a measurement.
{"formula": "MnIrSe4", "space_group": "P2/m", "property": "altermagnetism and spin splitting", "method": {"name": "r²SCAN+rVV10", "program": "dft", "known_error": "Its classing of a given order agreed with a second analysis for all 137 antiferromagnets in our tests, so it is as sure as the calculated order and structure."}, "notes": ["The values leave out spin–orbit coupling.", "The remaining notes are on the crystal's structure and ground state.", "Without a U, r²SCAN+rVV10 can turn an insulating sulfide or selenide with moments into a metal, as r²SCAN did GaV₄S₈ in our tests, though most such metals had no gap in HSE06 either.", "r²SCAN+rVV10 can give a metal moments that are too large, or that the real one lacks, and can choose the wrong order."], "values": {"is_altermagnet": false, "largest_spin_moment_within_a_sphere_μB": 3.33}, "structure": {"cell": {"a": 5.295, "b": 3.674, "c": 6.221, "beta": 89.67}, "sites": [["Mn", "1a", 0, 0, 0], ["Ir", "1f", 0, 0.5, 0.5], ["Se", "2m", 0.2556, 0, 0.6574], ["Se", "2n", 0.2515, 0.5, 0.1617]], "relaxed_in": "r²SCAN+rVV10", "starting_structure": "a calculated one from the Alexandria database"}, "ground_state": {"method": "r²SCAN+rVV10", "program": "dft", "energy_above_hull_meV_per_atom": 55, "magnetic_order": "antiferromagnetic"}, "notes_on_the_results": {"notes": ["In the calculated order, spins are parallel out to 5.30 Å, and opposed in all of the Mn–Mn pairs at 6.22 Å and in none at 6.44 Å. The real crystal's pattern can be another.", "It isn't an altermagnet, since a translation takes one spin's atoms to the other's, which makes the two spins' bands the same at every k-point. None of the orders that were searched is one."]}}